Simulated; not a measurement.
{"formula": "Nb", "space_group": "Im-3m", "property": "the elastic constants, and the bulk, shear and Young's moduli", "method": {"name": "small strains, starting from the crystal as relaxed in revPBE", "program": "our DFT code", "run_in": "revPBE", "as_run": ["Our DFT code strained the relaxed crystal, in revPBE."], "in_general": "The cell is strained slightly along each independent direction, its atoms are relaxed, and the elastic constants are read from the stresses, in the ground state's own method and magnetic order. The moduli are Hill's means for a dense polycrystal at 0 K. They say how a perfect crystal gives at first, and nothing of when it yields or breaks. Our DFT code, VASP or ABINIT gives the forces and stresses, and our own scripts fit the constants to them. Outside our DFT code they also relax the atoms, and they correct VASP's stress for its cutoff."}, "notes": ["Our DFT code strained the relaxed crystal, in revPBE."], "caution": "Some of these results are doubtful; see the notes after them.", "values": {"bulk_modulus_in_GPa": 166, "shear_modulus_in_GPa": 28, "Young's_modulus_in_GPa": 78}, "structure": {"cell": {"a": 3.323}, "sites": [["Nb", "2a", 0, 0, 0]], "relaxed_in": "revPBE", "starting_structure": "a measured one from the Crystallography Open Database"}, "notes_on_the_results": {"notes": ["Elastic constants in GPa (atoms relaxed under strains of about 2%): C₁₁ = 238, C₁₂ = 130, C₄₄ = 16.8.", "A polycrystal, by Hill's mean: bulk modulus 166 GPa, shear modulus 27.5 GPa, Young's modulus 78.2 GPa, Poisson's ratio 0.42. The crystal is so anisotropic that the mean is only a rough guide, since Reuss's and Voigt's bounds put the shear modulus between 23.2 and 31.8 GPa."]}, "run_times": {"this_calculation": ["Our DFT code, revPBE relaxation in a fixed cell for the elastic constants, 2 runs (1 atom, 28×28×28 k-mesh, 1 step): 5 s each on 4 vCPUs (AMD EPYC)."]}}